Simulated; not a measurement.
{"series": "Capture at the levels of Cd_Ga–P_N in wurtzite GaN", "what_changes": "the charge", "about": "These values are gathered from the members' own records, and the series may have further members that aren't given here. A pair of members is compared in the methods that have both. The methods disagree on it if two put it in opposite orders, each by more than any stated margin, and it's otherwise too close to tell if one is within that margin. Signs are counted likewise. A percentage is null where the mean size is within the margin. Agreement between methods doesn't show that they're right.", "quantities": [{"quantity": "the level above the valence band, in eV", "methods_and_checks": ["DFT, in supercells of 120 to 224 sites, with the screened hybrid HSE06, r²SCAN with 1/ε∞ of exact exchange (DD-r²SCAN), the middle-range hybrid HISS and plain r²SCAN. Each has its own band edges and its own curves, along the line between the two charges' minima. A small v is a vacancy. HSE06's levels passed their lab check, missing 55 measured ones, mostly in Si, Ge and GaN, by 0.13 eV on average (10% of the gap), while HISS's and r²SCAN's failed it. HSE06's differences within a host missed by 0.14 eV, nearly their own mean size, its only three in oxides were about 0.4 eV too shallow, and no gate oxide or silicon nitride was checked."], "members": [{"member": "(+2/+1)", "note": "+2 is never the stable charge. +1 is never the stable charge. Its own record has further notes. It's outside the gap in r²SCAN. The search for starts, in HSE06 or r²SCAN, met a state well under its own lowest Cd_Ga–P_N(+2), at this charge or another, in which the host had rearranged further or another defect had formed. That state wasn't taken as a start.", "HSE06": 0.04, "DD-r²SCAN": 0.25, "HISS": 0.28, "r²SCAN": -0.34}, {"member": "(+1/0)", "note": "+1 is never the stable charge. Its own record has further notes. It's outside the gap in r²SCAN.", "HSE06": 0.38, "DD-r²SCAN": 0.44, "HISS": 0.71, "r²SCAN": -0.35}, {"member": "(0/-1)", "note": "Its own record has further notes.", "HSE06": 1.29, "DD-r²SCAN": 1.51, "HISS": 1.58}]}, {"quantity": "the mean of the two charges' relaxation energies, in eV", "methods_and_checks": ["DFT, in supercells of 120 to 224 sites, with the screened hybrid HSE06, r²SCAN with 1/ε∞ of exact exchange (DD-r²SCAN), the middle-range hybrid HISS and plain r²SCAN. Each has its own band edges and its own curves, along the line between the two charges' minima. A small v is a vacancy. These missed their lab check: 20 in HSE06, mostly in GaN, were too large by 0.17 eV on average (53% of their mean), as an offset and not a factor, though changes within a host were good to 28%."], "members": [{"member": "(+2/+1)", "note": "+2 is never the stable charge. +1 is never the stable charge. Its own record has further notes. r²SCAN's rests on an extended curve.", "HSE06": 0.51, "DD-r²SCAN": 0.54, "HISS": 0.64, "r²SCAN": 0.3}, {"member": "(+1/0)", "note": "+1 is never the stable charge. Its own record has further notes.", "HSE06": 1.64, "DD-r²SCAN": 1.7}, {"member": "(0/-1)", "note": "Its own record has further notes.", "HSE06": 0.4, "DD-r²SCAN": 0.41, "HISS": 0.46, "r²SCAN": 0.35}]}, {"quantity": "the classical barrier to capturing an electron, in eV, where the level is in the gap and the curves give one under 2.5", "methods_and_checks": ["DFT, in supercells of 120 to 224 sites, with the screened hybrid HSE06, r²SCAN with 1/ε∞ of exact exchange (DD-r²SCAN), the middle-range hybrid HISS and plain r²SCAN. Each has its own band edges and its own curves, along the line between the two charges' minima. A small v is a vacancy. These missed their lab check: half of 16 in HSE06 were 0.12 to 2.3 eV where the measured activation energy is under 0.09, so a high one doesn't show that the real capture is slow."], "members": [{"member": "(+2/+1)", "note": "+2 is never the stable charge. +1 is never the stable charge. Its own record has further notes. HSE06's is over 2.5."}, {"member": "(+1/0)", "note": "+1 is never the stable charge. Its own record has further notes. HSE06's, DD-r²SCAN's and HISS's rest on an extended curve.", "HSE06": 0.0, "DD-r²SCAN": 0.01, "HISS": 0.01}, {"member": "(0/-1)", "note": "Its own record has further notes."}]}, {"quantity": "the classical barrier to capturing a hole, in eV, where the level is in the gap and the curves give one under 2.5", "methods_and_checks": ["DFT, in supercells of 120 to 224 sites, with the screened hybrid HSE06, r²SCAN with 1/ε∞ of exact exchange (DD-r²SCAN), the middle-range hybrid HISS and plain r²SCAN. Each has its own band edges and its own curves, along the line between the two charges' minima. A small v is a vacancy. These missed their lab check: half of 16 in HSE06 were 0.12 to 2.3 eV where the measured activation energy is under 0.09, so a high one doesn't show that the real capture is slow."], "members": [{"member": "(+2/+1)", "note": "+2 is never the stable charge. +1 is never the stable charge. Its own record has further notes.", "DD-r²SCAN": 0.04, "HISS": 0.05}, {"member": "(+1/0)", "note": "+1 is never the stable charge. Its own record has further notes.", "HSE06": 0.02, "DD-r²SCAN": 0.0, "HISS": 0.01}, {"member": "(0/-1)", "note": "Its own record has further notes."}]}]}